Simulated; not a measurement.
{"formula": "YBO3", "space_group": "Cmcm", "property": "refractive index and optical absorption", "method": {"name": "r²SCAN by independent particles, moved to HSE06's gap, without excitons, local fields, phonons or spin–orbit coupling", "program": "dft", "known_error": "In our tests on 54 crystals with direct gaps over 1.2 eV, it missed the refractive index measured below the gap by 3% on average, while Abbe numbers were about a quarter too high, and absorption near the edge was often only half the measured."}, "notes": ["The onsets share the error of HSE06's gap. In our tests on 19 crystals other than halides to which it gave over 6 eV, HSE06 missed the measured gap, mostly an edge of absorption, by 0.65 eV on average, and was usually too narrow.", "Coordinates of k are in the reciprocal axes of the conventional cell.", "The remaining notes are on the crystal's structure and ground state.", "The gap in r²SCAN is typically 20 to 30% too narrow, by our tests."], "values": {"refractive_index_at_long_wavelengths": 1.78, "electronic_permittivity": 3.17, "refractive_index_at_589_nm": 1.8, "refractive_index_at_589_nm_by_polarisation": {"along a": 1.79, "along b": 1.8, "along c": 1.81}, "birefringence_at_long_wavelengths": 0.011, "birefringence_at_589_nm": 0.011, "abbe_number": 66, "onset_of_direct_absorption_at_1_per_μm_eV": 7.32, "onset_above_band_gap_eV": 0.24, "onset_of_direct_absorption_at_10_per_μm_eV": 7.78, "direct_absorption_at_589_nm_per_μm": 0, "efficiency_of_an_ideal_solar_cell_0.5_μm_thick_by_direct_absorption_percent": 0.0}, "structure": {"cell": {"a": 11.341, "b": 6.538, "c": 8.821}, "sites": [["Y", "4a", 0, 0, 0], ["Y", "8e", 0.3295, 0, 0], ["B", "4c", 0, 0.4241, 0.25], ["B", "8g", 0.1204, 0.7861, 0.25], ["O", "4c", 0, 0.8818, 0.25], ["O", "8f", 0, 0.3155, 0.1066], ["O", "8g", 0.1085, 0.5568, 0.25], ["O", "16h", 0.1751, 0.1587, 0.6084]], "relaxed_in": "r²SCAN", "starting_structure": "a calculated one from the Materials Project"}, "ground_state": {"method": "r²SCAN", "program": "dft", "energy_above_hull_meV_per_atom": 0, "magnetic_order": "none"}, "notes_on_the_results": {"notes": ["Every transition is moved up by 1.20 eV, which makes the least direct gap 7.12 eV, as in HSE06. The band gap in HSE06 is 7.08 eV, and without phonons nothing is absorbed between the two.", "The transition across r²SCAN's least direct gap, at the zone-boundary point k = (0.5, 0.5, 0), is weak: its Kane energy 2|p|²/m is 0.17 eV, as a mean over polarisations (0.00 along a, 0.00 along b and 0.52 along c). The first transition at that point whose mean Kane energy is 1 eV or more lies 1.54 eV higher.", "Some polarisation reaches 1 per μm at 7.13 eV, and at 7.55 eV all of them do, a spread of 0.42 eV. By axis, it is first reached at 7.55 eV along a, 7.55 eV along b and 7.13 eV along c.", "Up to 14 eV, the mean ε₂, smoothed, has a peak of 5.6 at 10.1 eV."]}, "run_times": {"this_property": ["HSE06 single point with band energies (30 atoms, 3×3×3 k-mesh, bands at 1 k-point): 57 s on 16 vCPUs (Intel Xeon).", "r²SCAN single point with independent-particle optics, 2 runs (30 atoms, 72 k-points): 17 s (1 k-point for the optics, 85 empty bands) and 5.1 min (112 empty bands) on 4 vCPUs (AMD EPYC).", "Together these used 37 vCPU-minutes."]}}